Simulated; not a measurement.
{"formula": "LiEuAs", "space_group": "Pnma", "property": "plasma frequency and Fermi velocity", "method": {"name": "r²SCAN", "program": "The DFT code and BoltzTraP2 26.3.1", "known_error": "In our tests on 28 metals, its plasma frequencies missed the measured ones by 13% in the median and were mostly too high, most of all in the magnets Fe and FeSn, at 1.7 and 2.6 times the measured."}, "notes": ["BoltzTraP2 interpolated the bands from 2430 irreducible k-points. The sums over the Fermi surface are at 300 K, without spin–orbit coupling. The plasma frequency is Drude's, unscreened. All electrons are taken to have one mean free path λ, which isn't calculated. Correlations that make electrons heavier are left out.", "r²SCAN puts europium's filled 4f states too high, so the real crystal may be a semiconductor, with no Fermi surface.", "These are the figures of the magnetic order that is given, and can change much with that order.", "The remaining notes are on the crystal's structure and ground state.", "r²SCAN can make the volume of a compound of divalent Eu 5% too small.", "r²SCAN can choose the wrong magnetic order in a metal."], "caution": "Some of these results are doubtful; see the notes after them.", "structure": {"cell": {"a": 7.44, "b": 4.443, "c": 7.951}, "sites": [["Li", "4c", 0.1569, 0.25, 0.072], ["Eu", "4c", 0.0095, 0.25, 0.7042], ["As", "4c", 0.2736, 0.25, 0.4039]], "relaxed_in": "r²SCAN", "starting_structure": "a calculated one from the Materials Project"}, "values": {"plasma_frequency_eV": 0.72, "rms_fermi_velocity_1e5_m_per_s": 1.93, "resistivity_times_mean_free_path_1e-16_ohm_m2": 200, "lowest_plasma_frequency_eV": 0.65, "highest_plasma_frequency_eV": 0.79, "resistivity_times_mean_free_path_along_best_axis_1e-16_ohm_m2": 174, "resistivity_times_mean_free_path_along_worst_axis_1e-16_ohm_m2": 219, "spin_polarisation_of_current_percent": 100}, "ground_state": {"method": "r²SCAN", "program": "dft", "energy_above_hull_meV_per_atom": 0, "magnetic_order": "ferromagnetic"}, "notes_on_the_results": {"notes": ["The plasma frequency is 0.79 eV along b, 0.70 along c and 0.65 along a, with a root mean square of 0.72.", "The resistivity times λ is 174 × 10⁻¹⁶ Ω m² along b, 214 along c and 219 along a, with a harmonic mean of 200.", "The mean plasma frequency is 0.72 eV for the majority spin and 0.00 eV for the minority spin, which add in squares. In these sums the two spins have 0.12 and 0.00 states per eV and atom. With one relaxation time, the current's spin polarisation is 100%, in favour of the majority spin.", "In this method it has few carriers, whose number rests on a slight overlap of the bands, so these figures are only rough.", "The remaining notes are on the crystal's structure and ground state.", "r²SCAN puts europium's filled 4f states too high, which often closes a gap, and then makes its magnetic order unreliable. In that functional the crystal's electrons nearly fill whole bands, so the real one may well be a semiconductor."]}, "run_times": {"this_property": ["r²SCAN single point with band energies, 14 runs (12 atoms, 512 k-points, spin-polarised): from 32 s (bands at 63 k-points) to 69 s (bands at 360 k-points) on 16 vCPUs (AMD EPYC), summing to 12 min.", "BoltzTraP2, band interpolation and Boltzmann transport, 5 runs (12 atoms, 31 bands): from 7 s (150 irreducible k-points) to 45 s (2,430 irreducible k-points) on 4 vCPUs (AMD EPYC), summing to 84 s.", "Together these used 3.3 vCPU-hours."]}}